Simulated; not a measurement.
{"formula": "K2Mn(SO4)2·2H2O", "space_group": "P-1", "property": "the gap and the moments in a hybrid functional", "method": {"name": "a hybrid functional, starting from the crystal as relaxed in r²SCAN+U (U = 1.7 eV on Mn)", "program": "dft", "settings": {"hybrid": "B3LYP"}, "run_in": "B3LYP", "as_run": ["The DFT code calculated the crystal as relaxed in r²SCAN+U, with no atom moved and in its magnetic order, in B3LYP, which has 20% exact exchange at every range, with parameters fitted to molecules."], "in_general": "Bands and any moments are made self-consistent in the hybrid from the ground state's magnetic order, with atoms held and without spin–orbit coupling. The less a crystal screens, the more exact exchange it needs. In our tests against 125 nonmagnetic solids' measured gaps, HSE06 was mostly nearer where PBE0 gave under 5 eV, which averaged 0.5 too wide. PBE0 was nearer above. Beyond 6.5 eV both fell short. The DFT code gives the levels and the moments, and our own scripts find the band edges among them."}, "notes": ["The DFT code calculated the crystal as relaxed in r²SCAN+U, with no atom moved and in its magnetic order, in B3LYP, which has 20% exact exchange at every range, with parameters fitted to molecules."], "structure": {"cell": {"a": 6.543, "b": 7.312, "c": 10.693, "alpha": 72.76, "beta": 74.07, "gamma": 69.93}, "sites": [["K", "2i", 0.2102, 0.249, 0.0994], ["K", "2i", 0.2635, 0.733, 0.43], ["Mn", "2i", 0.2465, 0.0321, 0.7496], ["H", "2i", 0.1616, 0.4315, 0.7173], ["H", "2i", 0.2638, 0.6563, 0.8612], ["H", "2i", 0.3694, 0.6769, 0.7082], ["H", "2i", 0.3659, 0.3355, 0.7923], ["S", "2i", 0.2559, 0.7748, 0.075], ["S", "2i", 0.2679, 0.2274, 0.4138], ["O", "2i", 0.0746, 0.3693, 0.36], ["O", "2i", 0.1113, 0.8752, 0.1846], ["O", "2i", 0.142, 0.6585, 0.0417], ["O", "2i", 0.1903, 0.1068, 0.5468], ["O", "2i", 0.235, 0.7271, 0.7721], ["O", "2i", 0.2931, 0.3187, 0.729], ["O", "2i", 0.3087, 0.9327, 0.9558], ["O", "2i", 0.3929, 0.087, 0.323], ["O", "2i", 0.4165, 0.3324, 0.4255], ["O", "2i", 0.4646, 0.6446, 0.1184]], "relaxed_in": "r²SCAN+U (U = 1.7 eV on Mn)", "starting_structure": "a measured one from the Crystallography Open Database"}, "values": {"band_gap_by_B3LYP_in_eV": 5.96}, "notes_on_the_results": {"notes": ["Band gap (B3LYP): 5.96 eV, indirect, from the zone-boundary point k = (0.5, 0.5, 0) to Γ. The least direct gap is 6.07 eV, at the zone-boundary point k = (0.5, 0.5, 0). r²SCAN+U's own gap is 4.80 eV, and its least direct gap is 4.99 eV. Here k is in the reciprocal axes of the conventional cell.", "Moments in B3LYP: Mn 4.28 (4.29 before) μB, with a net moment of 0.00 μB per formula unit."]}, "run_times": {"this_calculation": ["B3LYP single point with band energies (38 atoms, 18 k-points, bands at 7 k-points, spin-polarised): 3.2 min on 16 vCPUs (AMD EPYC)."]}}